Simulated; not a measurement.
{"property": "core-level binding energies and their shifts (XPS)", "surface": "bare hexagonal La₂O₃(0001)", "species": "ClF3 (chlorine trifluoride), after a reaction on the surface. It is split into ClF (bonded to the surface's La) and 2 × F (bonded to the surface's La). Within the adsorbate 2 Cl–F bonds opened. Within the slab 1 La–O bond opened and 1 La–O and 1 O–O bonds formed.", "structure_from": "r²SCAN+rVV10 in our DFT code relaxed it, after a search with a learned potential. That search was for the whole adsorbate and met this product on the way, so other products may lie lower, and the barrier to it wasn't calculated. In that functional it lies at -4.46 eV from the clean slab and the free adsorbate.", "series": ["Core levels of the products of the adsorption of fluorinating gases on bare hexagonal La₂O₃(0001), changing the gas", "Core levels of the products of the adsorption of the compounds MF3 on bare hexagonal La₂O₃(0001), changing the central atom M", "Core levels of the products of the adsorption of ClF3 on bare oxides, changing the oxide"], "slab": "The slab was cut from the bulk crystal, with 2 layers of five planes, of which the lowest is held. Its back is bare and relaxed. Here its cell has 54 O, 36 La, Cl and 3 F in all, on 1.20 nm², which makes 0.83 of the added species per nm².", "definition": "A binding energy is the energy that takes one electron out of that atom's core shell, with the other electrons relaxed and the nuclei held, as in the main line of an X-ray photoelectron spectrum (XPS). It counts from the clean face's vacuum level, with the substrate's own lines held where they are on the clean face, as spectra are aligned in practice. A measured spectrum counts from the sample's Fermi level, and so lies several eV lower, so it's the distances between the lines here, the substrate's included, that compare with one. A shift is this line less the other, so that a positive one is a higher binding energy. Its initial-state part is the change in the depth of the shell's Kohn–Sham level without a hole, and its final-state part is the rest, which is negative where the hole is better screened. Satellites, multiplets and vibrations are left out.", "method": "Plane-wave PAW DFT in VASP 6.6.1, in r²SCAN, HSE06 and PBEsol, all on that one structure, with a cutoff of 450 eV, real-space projectors, Gaussian smearing of 0.05 eV, the Γ point, and the Coulomb kernel cut off across the vacuum. The PAW files are O, La, Cl_GW and F. Each energy is the difference of two self-consistent total energies, with and without the hole (ΔSCF). The hole is spherical and has no spin, and the rest of the core is frozen. The runs have no spin. The electron leaves the slab. Our own classical correction turns the thin slab, with a hole in every cell, into a thick solid with one hole. It treats the hole as a charge in a layered dielectric (after Komsa and Pasquarello, Phys. Rev. Lett. 110, 095505, 2013), whose permittivity is the slab's own answer to a field in r²SCAN. With a hole the bands' fillings are held, with few or no empty bands, so VASP's warnings of too few bands and of their order are expected. The energy is minimised until a step gains under 3 meV, or for at most 16 steps (twice, if those still gain over 30), in PBEsol from the ground state's orbitals, and then in each other functional from the last one's. That aims at the state which grows out of the ground state, though where the hole pulls an empty level down, electrons can drift into it. Charges are Bader's, from critic2, and count the hole's own. They're only a rough guide to a shift, since a hole makes its atom's basin swell, and the border between two atoms of one element moves easily. So a species' gain of Bader electrons overstates what the hole draws from the slab, most of all where its atom is bonded to the surface. A bond here is a distance within about 0.4 Å of the sum of two covalent radii.", "scale": "The calculation gives only differences, so each functional is made to match one measured line of each element, which no shift depends on: Cl 2p3/2 at 207.39 eV in HCl gas (as given by Beach, 1985); F 1s at 694.31 eV in HF gas (as given by Beach, 1985); O 1s at 539.9 eV in H2O gas (as given by Ozaki et al., 2016).", "known_errors": "Our lab check was on OH, water and small molecules on oxides, half of them on TiO₂. r²SCAN missed 14 measured shifts between two lines of one element in one sample by 0.30 eV on average, or 11% of their mean size (HSE06 by 0.31 eV and PBEsol by 0.29 eV), and by 1.1 at most, and had the right sign in 14 of the 14 of 0.2 eV or more. It missed 4 distances between lines of unlike elements by 0.34 eV on average, or 0.16% (HSE06 by 0.26 eV and PBEsol by 0.53 eV), and by 0.5 at most. That met our own marks. It had no case like this one, with such a species on this sort of substrate, so these values' errors may be larger. On the molecules by which we chose the PAW files, r²SCAN's shifts differed on average from those of all-electron PySCF, whose whole core relaxes, by 0.09 eV for Cl (3%; 7 molecules; 0.03 eV in the final-state part alone), 0.03 eV for F (3%; 8 molecules; 0.01 eV in the final-state part alone) and 0.03 eV for O (2%; 8 molecules; 0.05 eV in the final-state part alone). In tests on a few insulators and semiconductors, a line moved by 0.03 eV on average and 0.16 at most with the holes twice as far apart, at the same coverage (21 holes, in PBEsol); by 0.03 eV on average and 0.10 at most with a thicker slab (9 holes, in PBEsol); by 0.01 eV on average and 0.08 at most with a finer k-mesh (15 holes, in PBEsol); by 0.03 eV on average and 0.13 at most with a cutoff of 600 eV and exact projectors (9 holes, in r²SCAN). Between our thin slabs of one compound, the distance of the substrate's own lines from each other varies by up to about 0.4 eV (0.7 in SrTiO₃). No shift of a surface species from a free molecule was checked against measurements, and such a one also has the error of the face's vacuum level. The lines are for this coverage, and include the field of the species in the other cells. In three PBEsol tests outside metals, a quarter of the coverage moved a line by 0.14 to 0.37 eV, or 14 to 27% of the species' change to the vacuum level. A line also depends on its structure: bonds 0.02 Å shorter moved one molecule's Hf 4f by 0.22 eV.", "not_calculated": "La's line, which charge transfer splits in two.", "substrate": {"about": "Its own lines are of a hole on one atom near the clean slab's middle, which is only 5 Å under its outermost atoms, moved by their initial-state shifts to the mean of that element's atoms there.", "doubt": "The energy of the hole in O was slow to settle, so such a line, and the shifts from it, are less sure.", "binding_energy_eV": {"O 1s": {"r²SCAN": 533.14, "HSE06": 533.09, "PBEsol": 533.43}}, "electronic_permittivity_in_the_slab's_middle_in_r²SCAN": 4.4, "change_of_the_vacuum_level_from_the_clean_face's_in_r²SCAN_eV": 0.52}, "lines": [{"line": "Cl 2p3/2", "atom": "Cl1", "which_is": "Cl in ClF, bonded to F, and to La of the surface", "atoms_like_it_with_itself": 1, "bond_lengths_ang": {"F": [1.7], "surface La": [3.39]}, "height_over_the_clean_face's_outermost_heavy_atom_ang": 1.9, "doubt": "Its energy was slow to settle, as La₂O₃'s is without a hole too, and so is a little less sure.", "binding_energy_eV": {"r²SCAN": 205.26, "HSE06": 205.96, "PBEsol": 205.15}, "shifts": [{"from": "free ClF3's Cl bonded to 3 F", "eV": {"r²SCAN": -7.53, "HSE06": -7.15, "PBEsol": -7.43}, "initial-state_part_in_r²SCAN_eV": -4.43, "final-state_part_in_r²SCAN_eV": -3.1}], "in_r²SCAN": {"bader_charge_without_and_with_the_hole_e": [0.33, 0.52], "species'_gain_of_bader_electrons_with_the_hole": 0.63, "correction_for_the_hole's_images_already_included_eV": 2.79}}, {"line": "F 1s", "atom": "F2", "which_is": "F, bonded to 3 La of the surface", "atoms_like_it_with_itself": 1, "bond_lengths_ang": {"surface La": [2.39, 2.43, 2.77]}, "height_over_the_clean_face's_outermost_heavy_atom_ang": 0.7, "doubt": "Its energy was slow to settle, as La₂O₃'s is without a hole too, and so is a little less sure.", "binding_energy_eV": {"r²SCAN": 688.11, "HSE06": 688.03, "PBEsol": 688.17}, "shifts": [{"from": "free ClF3's F bonded to Cl (the mean of 3 such atoms, at 693.16 eV in r²SCAN, which lie from 692.35 to 694.77)", "eV": {"r²SCAN": -5.05, "HSE06": -5.08, "PBEsol": -5.01}, "initial-state_part_in_r²SCAN_eV": -3.73, "final-state_part_in_r²SCAN_eV": -1.32}], "in_r²SCAN": {"bader_charge_without_and_with_the_hole_e": [-0.81, -0.04], "species'_gain_of_bader_electrons_with_the_hole": 0.21, "correction_for_the_hole's_images_already_included_eV": 2.87}}, {"line": "F 1s", "atom": "F3", "which_is": "F, bonded to 2 La of the surface", "atoms_like_it_with_itself": 1, "bond_lengths_ang": {"surface La": [2.47, 2.49]}, "height_over_the_clean_face's_outermost_heavy_atom_ang": 0.9, "doubt": "Its energy was slow to settle, as La₂O₃'s is without a hole too, and so is a little less sure.", "binding_energy_eV": {"r²SCAN": 688.58, "HSE06": 688.49, "PBEsol": 688.68}, "shifts": [{"from": "free ClF3's F bonded to Cl (the mean of 3 such atoms, at 693.16 eV in r²SCAN, which lie from 692.35 to 694.77)", "eV": {"r²SCAN": -4.58, "HSE06": -4.63, "PBEsol": -4.5}, "initial-state_part_in_r²SCAN_eV": -2.83, "final-state_part_in_r²SCAN_eV": -1.75}], "in_r²SCAN": {"bader_charge_without_and_with_the_hole_e": [-0.72, -0.03], "species'_gain_of_bader_electrons_with_the_hole": 0.19, "correction_for_the_hole's_images_already_included_eV": 2.95}}, {"line": "F 1s", "atom": "F4", "which_is": "F in ClF, bonded to Cl", "atoms_like_it_with_itself": 1, "bond_lengths_ang": {"Cl": [1.7]}, "height_over_the_clean_face's_outermost_heavy_atom_ang": 2.5, "binding_energy_eV": {"r²SCAN": null, "HSE06": null, "PBEsol": null}}, {"line": "O 1s", "atom": "O5", "which_is": "surface O bonded to O and 4 La", "atoms_like_it_with_itself": 1, "bond_lengths_ang": {"O": [1.48], "La": [2.6, 2.67, 2.79, 2.86]}, "height_over_the_clean_face's_outermost_heavy_atom_ang": -2.2, "doubt": "Its energy was slow to settle, as La₂O₃'s is without a hole too, and so is a little less sure.", "binding_energy_eV": {"r²SCAN": 536.17, "HSE06": 536.24, "PBEsol": 536.34}, "shifts": [{"from": "the substrate's own line", "eV": {"r²SCAN": 3.03, "HSE06": 3.15, "PBEsol": 2.92}, "initial-state_part_in_r²SCAN_eV": 2.65, "final-state_part_in_r²SCAN_eV": 0.38}], "in_r²SCAN": {"bader_charge_without_and_with_the_hole_e": [-0.77, -0.44], "correction_for_the_hole's_images_already_included_eV": 2.64}}, {"line": "O 1s", "atom": "O6", "which_is": "surface O bonded to O and 3 La", "atoms_like_it_with_itself": 1, "bond_lengths_ang": {"O": [1.48], "La": [2.42, 2.45, 2.51]}, "height_over_the_clean_face's_outermost_heavy_atom_ang": -1.4, "doubt": "Its energy was slow to settle, as La₂O₃'s is without a hole too, and so is a little less sure.", "binding_energy_eV": {"r²SCAN": 536.15, "HSE06": 536.25, "PBEsol": 536.36}, "shifts": [{"from": "the substrate's own line", "eV": {"r²SCAN": 3.01, "HSE06": 3.16, "PBEsol": 2.93}, "initial-state_part_in_r²SCAN_eV": 2.6, "final-state_part_in_r²SCAN_eV": 0.41}], "in_r²SCAN": {"bader_charge_without_and_with_the_hole_e": [-0.76, -0.46], "correction_for_the_hole's_images_already_included_eV": 2.65}}], "agreement_of_the_functionals": {"shifts_whose_sign_they_agree_on": 5, "shifts_whose_sign_they_disagree_on": 0, "their_mean_span": "0.21 eV, or 4% of the shifts' mean size"}, "clean_face's_top_atoms'_binding_energies_in_r²SCAN_eV": ["O bonded to 3 La, 0.0 Å deep: 533.11", "O bonded to 6 La, 2.1 Å deep: 532.89"], "structure": {"about": "In Å, with z along the outward normal. The atoms with lines are numbered, and the rest of the species and the slab's nearest atoms follow.", "cell_ang": [[11.786, 0.0, 0.0], [-5.893, 10.207, 0.0], [0.0, 0.0, 23.0]], "atoms": ["Cl1 0.00 0.00 0.00", "F2 2.88 0.56 -1.22", "F3 1.20 -1.50 -1.03", "F4 -1.13 1.10 0.62", "O5 -0.83 0.75 -4.07", "O6 0.35 0.31 -3.30", "La 1.41 2.18 -2.18", "La 3.31 -1.55 -2.35", "La -0.80 -1.69 -2.46", "La 1.36 -0.44 -5.47", "La -2.66 -0.43 -5.50", "La -0.63 3.01 -5.47", "O 5.33 -0.53 -1.84", "O 3.40 3.20 -1.79", "La 5.14 1.75 -2.31", "La -2.69 1.87 -2.31", "O 3.46 0.76 -4.02", "O -2.58 1.84 -6.09", "O -0.64 -1.54 -6.10", "O -2.67 -0.42 -1.89", "O -0.67 -3.88 -1.87", "O -0.71 3.05 -1.82", "O 1.31 1.85 -6.12", "O 1.36 -2.68 -3.95", "O 3.29 -3.81 -1.81"]}, "run_times": ["the ground state of a slab in VASP, in PBEsol and then r²SCAN and then HSE06, with its answer to a field (94 atoms): 2,978 s on 16 vCPUs (Intel Xeon).", "a core hole of a slab in VASP, in PBEsol and then r²SCAN and then HSE06, 6 runs (94 atoms): 1,544 to 2,244 s each on 16 vCPUs (AMD EPYC, Intel Xeon)."]}